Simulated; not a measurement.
{"material": "Zr on GaN(000-1)", "family": "contacts to nitride semiconductors", "design": {"semiconductor": "GaN", "face": "(000-1)", "contact": "Zr"}, "name": "Zr on GaN(000-1)", "semiconductor": "GaN", "semiconductor_face": "(000-1)", "contact": "Zr", "contact_structure": "hcp", "contact_space_group": "P6_3/mmc", "spin": "none, so any magnetic order is left out", "terminating_element": null, "segregated_element": null, "method": "Periodic cells of alternating semiconductor and contact, each with two interfaces and its own orientation of the contact, which takes the strain. The learned potential PET-MAD chose each cell's endings and arrangement. Our DFT code then relaxed all but the semiconductor's middle in r²SCAN (PAW, 480 eV). A barrier joins r²SCAN's Fermi level to the bulk's HSE06 band edges through the electrostatic potential in that middle, with spin–orbit coupling in the valence edge. It is the named face's, and the interface energy is the mean of that face's and the opposite one's. The interface energy is against the bulk semiconductor and the strained contact, whose strain energy is the learned potential's, at the chemical potentials given, which are in the middle of any range that is left free, and against the pure element for any added atoms. That with no reservoir has each cell at the potentials that favour it least, of those that the two crystals allow. A relaxation has settled once its forces are under 0.12 eV/Å and the next step promises under 0.03 eV, or once they are under 0.35 eV/Å and two steps have gained under 0.03 eV.", "check_against_measurements": {"summary": "This method failed its comparison with measurements on such contacts. Against published electron barriers of 13 contacts on GaN and AlN, it was 1.16 eV off (root mean square), though studies of n-type and p-type layers differ by more than that among themselves. Within one study, the difference between two contacts was 1.00 eV off, which is worse than the 0.42 eV of predicting none. AlGaN₂, BN, most compounds and interface energies are unchecked. That comparison came before the search was made to favour stoichiometric faces, and a rerun of most of its cases was still worse than predicting none. The calculated gaps of GaN and AlN are 3.15 and 5.61 eV, against a measured 3.43 (Liu et al., MRS Proceedings) and 6.02 (Physical Review B 82, 075208, 2010). So these values are this method's, and aren't known to be a real contact's.", "properties": {}}, "notes": ["on this polar face the barrier is rough, as the potential's slope in the semiconductor's middle is followed in a straight line to the face", "every interface is clean and at 0 K; the search lets the outer 3 to 4 Å of each crystal mix, which for a reactive metal can take up most or all of the contact, as that may be only 11 Å thick", "the search is short and can miss the lowest arrangement, and the barriers have no image lowering or band bending", "the k-mesh is shifted to leave out the zone's centre, so states at a band's very edge aren't sampled; a negative barrier means that the Fermi level lies in the band, and its size is rough", "VASP supplied the band edges' small steps from the k-mesh to the true extrema, and the spin–orbit shift", "in choosing the cells, any more or less N than a stoichiometric face has was priced at whichever end of the semiconductor's range of chemical potentials favours it least", "the search could add or remove outer atoms, so the element that meets the contact needn't be the one that usually ends this face"], "caution": "Some of these results are doubtful; see the notes after them.", "electron_barrier_eV": 0.16, "hole_barrier_eV": 2.99, "hse06_band_gap_eV": 3.15, "interface_energy_J_per_m2": -3.89, "interface_energy_with_no_reservoir_J_per_m2": -3.3, "values_are": "means over the cells", "cells_without_a_result": 0, "barrier_standard_error_eV": 0.27, "barrier_standard_error_is": "from the 0.27 eV by which such a contact's cells usually scatter", "chemical_potentials_against_the_elements_eV": {"Ga": -0.65, "N": -0.65, "Zr": 0.0}, "cells": [{"contact_face": "(0001)", "contact_strains_percent": [-1.7, -1.7], "area_angstrom2": 26.4, "formula": "Ga24N27Zr25", "electron_barrier_eV": 0.16, "hole_barrier_eV": 2.99, "interface_energy_J_per_m2": -3.89, "rough_electron_barrier_at_the_opposite_face_eV": 2.35, "depth_of_the_deepest_atom_whose_bonding_differs_from_the_bulks_angstrom": 5.2, "k_mesh": [6, 6, 1], "largest_force_eV_per_angstrom": 0.092, "relaxation_settled": true, "thickest_mixed_layer_angstrom": 1.4, "contact_atoms": 25, "contact_atoms_over_3.6_angstrom_from_the_semiconductors": 15, "structure_from_the_learned_potential": {"lattice_angstrom": [[4.783, 2.761, 0.0], [-4.783, 2.761, 0.0], [0.009, -0.055, 43.897]], "species": ["Zr", "Zr", "Zr", "Zr", "Zr", "Zr", "N", "N", "N", "Zr", "Zr", "N", "N", "N", "Ga", "Ga", "Ga", "Ga", "Ga", "Ga", "N", "N", "N", "Ga", "Ga", "Ga", "N", "N", "N", "Ga", "Ga", "Ga", "N", "N", "N", "Ga", "Ga", "Ga", "N", "N", "N", "Ga", "Ga", "Ga", "N", "N", "N", "Ga", "Ga", "Ga", "N", "N", "N", "Ga", "Ga", "Ga", "Zr", "Zr", "N", "N", "N", "Zr", "Zr", "Zr", "Zr", "Zr", "Zr", "Zr", "Zr", "Zr", "Zr", "Zr", "Zr", "Zr", "Zr", "Zr"], "cartesian_positions_angstrom": [[1.578, 0.923, -15.736], [-0.016, 3.683, -15.679], [3.175, 3.684, -15.68], [-3.19, 1.915, -12.998], [0.057, 1.814, -12.996], [-1.655, 4.576, -12.998], [1.59, 2.886, -11.748], [-1.497, 2.711, -11.749], [4.678, 2.71, -11.748], [3.185, 3.69, -10.421], [-0.004, 3.689, -10.42], [-0.106, 1.907, -9.028], [1.591, 4.49, -9.027], [3.286, 1.906, -9.027], [-1.686, 2.818, -8.052], [-4.697, 2.82, -8.053], [1.591, 2.664, -8.052], [-1.604, 2.767, -5.543], [0.013, 0.006, -5.542], [1.596, 2.747, -5.542], [-3.188, 3.68, -4.852], [3.188, 3.681, -4.882], [0.001, 3.68, -4.882], [-3.188, 3.682, -2.917], [3.188, 3.682, -2.917], [0.0, 3.682, -2.917], [-1.594, 2.761, -2.277], [0.0, 0.0, -2.277], [1.594, 2.761, -2.277], [-1.594, 2.761, -0.32], [0.0, 0.0, -0.32], [1.594, 2.761, -0.32], [-3.188, 3.682, 0.32], [3.188, 3.682, 0.32], [0.0, 3.682, 0.32], [-3.188, 3.682, 2.277], [3.188, 3.682, 2.277], [0.0, 3.682, 2.277], [-1.594, 2.761, 2.917], [0.0, 0.0, 2.917], [1.594, 2.761, 2.917], [-1.592, 2.764, 4.86], [0.001, 0.002, 4.86], [1.596, 2.763, 4.86], [-3.187, 3.683, 5.511], [3.189, 3.684, 5.513], [0.001, 3.684, 5.513], [0.002, 3.686, 7.452], [3.185, 3.686, 7.452], [1.594, 0.918, 7.452], [1.593, 2.765, 8.094], [-1.597, 2.762, 8.095], [4.784, 2.763, 8.095], [-1.485, 2.828, 10.046], [4.677, 2.827, 10.047], [1.595, 2.641, 10.044], [0.006, 1.853, 12.2], [-1.593, 4.61, 12.198], [1.597, 1.244, 13.655], [3.464, 3.532, 13.652], [-0.268, 3.532, 13.655], [1.6, 4.611, 13.856], [-0.002, 1.843, 15.1], [-1.595, 4.607, 15.099], [-1.673, 2.721, 17.637], [1.563, 2.795, 17.67], [0.009, 5.49, 17.672], [1.574, 4.577, 20.278], [-1.616, 4.57, 20.308], [-0.025, 1.814, 20.311], [3.161, 3.649, 22.954], [-0.02, 3.65, 22.955], [-3.212, 3.643, 22.958], [1.576, 4.556, 25.556], [-1.605, 4.57, 25.557], [-0.027, 1.809, 25.555]]}, "structure_relaxed_in_r2scan": {"lattice_angstrom": [[4.783, 2.761, 0.0], [-4.783, 2.761, 0.0], [-0.014, -0.029, 43.771]], "species": ["Zr", "Zr", "Zr", "Zr", "Zr", "Zr", "N", "N", "N", "Zr", "Zr", "N", "N", "N", "Ga", "Ga", "Ga", "Ga", "Ga", "Ga", "N", "N", "N", "Ga", "Ga", "Ga", "N", "N", "N", "Ga", "Ga", "Ga", "N", "N", "N", "Ga", "Ga", "Ga", "N", "N", "N", "Ga", "Ga", "Ga", "N", "N", "N", "Ga", "Ga", "Ga", "N", "N", "N", "Ga", "Ga", "Ga", "Zr", "Zr", "N", "N", "N", "Zr", "Zr", "Zr", "Zr", "Zr", "Zr", "Zr", "Zr", "Zr", "Zr", "Zr", "Zr", "Zr", "Zr", "Zr"], "cartesian_positions_angstrom": [[1.589, 0.92, -15.705], [0.003, 3.69, -15.667], [3.177, 3.691, -15.667], [-3.192, 1.904, -13.014], [0.048, 1.815, -13.021], [-1.649, 4.576, -13.021], [1.591, 2.885, -11.736], [-1.495, 2.708, -11.735], [4.677, 2.708, -11.735], [3.186, 3.686, -10.407], [-0.003, 3.686, -10.407], [-0.105, 1.904, -9.004], [1.592, 4.489, -9.002], [3.288, 1.905, -9.004], [-1.673, 2.809, -8.027], [-4.709, 2.809, -8.027], [1.592, 2.678, -8.027], [-1.606, 2.769, -5.542], [0.01, 0.008, -5.542], [1.593, 2.751, -5.542], [-3.189, 3.683, -4.844], [3.188, 3.683, -4.869], [-0.001, 3.683, -4.869], [-3.188, 3.682, -2.917], [3.188, 3.682, -2.917], [0.0, 3.682, -2.917], [-1.594, 2.761, -2.277], [0.0, 0.0, -2.277], [1.594, 2.761, -2.277], [-1.594, 2.761, -0.32], [0.0, 0.0, -0.32], [1.594, 2.761, -0.32], [-3.188, 3.682, 0.32], [3.188, 3.682, 0.32], [0.0, 3.682, 0.32], [-3.188, 3.682, 2.277], [3.188, 3.682, 2.277], [0.0, 3.682, 2.277], [-1.594, 2.761, 2.917], [0.0, 0.0, 2.917], [1.594, 2.761, 2.917], [-1.594, 2.761, 4.861], [-0.002, 0.0, 4.861], [1.593, 2.759, 4.861], [-3.19, 3.679, 5.515], [3.186, 3.682, 5.515], [0.0, 3.682, 5.514], [0.001, 3.682, 7.458], [3.184, 3.682, 7.459], [1.592, 0.916, 7.459], [1.592, 2.762, 8.109], [-1.597, 2.76, 8.108], [4.782, 2.759, 8.108], [-1.419, 2.858, 10.049], [4.606, 2.856, 10.049], [1.592, 2.563, 10.05], [-0.007, 1.835, 12.205], [-1.593, 4.596, 12.206], [1.591, 1.233, 13.638], [3.444, 3.528, 13.632], [-0.262, 3.53, 13.633], [1.592, 4.606, 13.823], [-0.006, 1.842, 15.078], [-1.597, 4.603, 15.08], [-1.653, 2.73, 17.636], [1.574, 2.807, 17.64], [0.031, 5.501, 17.644], [1.576, 4.586, 20.248], [-1.614, 4.586, 20.25], [-0.02, 1.826, 20.258], [3.172, 3.662, 22.86], [-0.024, 3.666, 22.86], [-3.206, 3.669, 22.845], [1.575, 4.57, 25.466], [-1.614, 4.567, 25.476], [-0.018, 1.806, 25.474]]}}], "notes_on_the_results": {"notes": ["in cell 1 the two interfaces together hold much more N than the semiconductor's formula gives, as the search could add and remove atoms; a real contact with less N to draw on could have another barrier", "at electron barriers under 0.29 eV the Fermi level is inside r²SCAN's own conduction band, whose electrons may hold the barrier up", "a negative interface energy may mean that the two crystals gain by reacting, or may come from where a free chemical potential was put in its range. The barrier is that of the arrangements found, and another search could give a different one", "the search could add or remove atoms at the chemical potentials given, as if from a reservoir, and the interface energy includes what that gained; had the two crystals been their only source, with pure elements left over, the same cells would give −3.30 J/m², or less if those elements reacted in turn"]}, "run_times": ["structure search with the learned potential PET-MAD, 2 runs (76 to 171 atoms): 337 to 485 s each on 16 vCPUs (Intel Xeon).", "r²SCAN relaxation in our DFT code (76 atoms): 130 s on 16 vCPUs (AMD EPYC).", "r²SCAN single point in our DFT code (76 atoms): 465 s on 16 vCPUs (AMD EPYC)."]}